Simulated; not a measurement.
{"defect": "a vacancy of O", "passivant": "F", "place": "6.6 Å into the amorphous InGaZnO₄ from interface 2, amorphous InGaZnO₄ over amorphous Al₂O₃", "stack": "amorphous Al₂O₃ on amorphous InGaZnO₄", "series": ["the passivants of one O vacancy (at O95, a vacancy of O) in a stack of amorphous Al₂O₃ on amorphous InGaZnO₄, by the passivant", "F at the O vacancy of amorphous InGaZnO₄ in a stack of amorphous Al₂O₃ on amorphous InGaZnO₄, by its depth at interface 2, amorphous InGaZnO₄ over amorphous Al₂O₃"], "model": "The clean cell has 270 atoms and is 11.0 × 11.0 Å in the plane. It repeats 14 Å of amorphous InGaZnO₄ and 11 Å of amorphous Al₂O₃, with no vacuum. The periodic stack has 14 Å of amorphous InGaZnO₄ and 11 Å of amorphous Al₂O₃, with two abrupt interfaces and no hydrogen. Both glasses were melted and quenched together, with walls to keep their cations from mixing, on the learned potential NEP89, and then annealed on the learned potential PET-MAD, while a restraint kept the layers from polarising along the normal. This one was chosen from 8 that r²SCAN relaxed, by their energies, gaps, built-in fields and odd coordinations. r²SCAN aged it by keeping whichever of 630 local disturbances lowered it, and relaxed its atoms and its period at a fixed area. The disorder of so small a cell leaves a built-in field of about 0.4 V/nm in the amorphous InGaZnO₄, in r²SCAN. It is one model of many possible local structures.", "method": "Plane-wave PAW DFT in our DFT code, with waves that fade out about a cutoff of 510 eV and end at 561, the one k-point (¼, ¼, ¼) and 0.01 eV of Gaussian smearing. The meta-GGA r²SCAN and the screened hybrid HSE06 each relaxed all the atoms, at a fixed lattice. The learned potential PET-MAD, which knows no charge, relaxed 54 starts of the bare defect and 44 with the passivant, and proposed their forms. Rough neutral single points, and then the relaxed states' orbitals, suggested which charges could be stable with the Fermi level between about -0.2 and 2.9 eV on HSE06's scale below. No charge past ±4 was tried, nor past ±2 in a cell that differs from the clean one only by an O atom or an added H. r²SCAN relaxed the likeliest forms, and any that were built by rule, with the charge +2, +1 or 0 when bare and +1 or 0 with the passivant. In each charge that the bare defect or the passivated one held, it also relaxed any new form among the lowest two that another learned potential found from those forms and 32 or more distortions. For the bare and the passivated defect that search had two rounds, whose starts and forms are counted together, repeats included. The second had more and other distortions, and handed up to twice as many forms to r²SCAN. HSE06 relaxed the lowest of them, and further starts. Each charge's lowest state was then solved again with a free spin and a search for lower electronic states. A charge counts only if it stays at the defect, and its periodic images are removed by this study's own solution of Komsa and Pasquarello's model for layered dielectrics. The single points are only of the charges that HSE06 holds. So small a cell can't show a shallow level. A layer's band edges are calculated apart, in the same functional on a k-mesh, and lined up by the potential at its inner atoms. They are the bulk material's, and lack a thin layer's confinement, though a monolayer's are those of the lone sheet. A crystal's have r²SCAN's shift from spin–orbit coupling, which nothing else has, and a glass's lie in the tails of its bands. No energy has vibrations or temperature.", "known_errors": "Against 10 measured activation energies of H₂'s reaction with dangling bonds and of the H's loss, with zero-point terms, HSE06 was 0.35 eV off on average (16% of their size). That missed our marks, but beat predicting no change between like cases. The others' mean misses were: HISS 0.36 eV (17%), r²SCAN 0.39 eV (18%). At the Si and Ge of a channel, its barriers counted from H₂ in the gas were on average 0.33 eV too low (21%), and its energies to free an H atom 0.48 eV too high (18%). Some of the measured barriers count from H₂ dissolved in the oxide, which could move that first error by 0.1 eV (6%) either way. Those are all in Si, SiGe, SiC or SiO₂, and no other material's, passivant's or step's energy was checked. r²SCAN's anharmonic X–H stretches were on average 2.6% from 12 measured ones, some of them on free surfaces. That failed our check, as it did no better between like cases than predicting no change. Against 10 measured levels of dangling bonds at Si and SiC under SiO₂, HSE06 was 0.58 eV off on average (28% of the gap). That failed our check, as it did no better between like cases than predicting no change. On Si its +1/0 levels were on average 0.31 eV too low (28%), and its 0/−1 levels 0.13 eV too high (12%). On SiC those of a C adatom over a second-layer C, which may not be the measured centre, were 2.01 eV too high (62%). Against 46 measured levels of main-group defects in bulk crystals, placed in the middle of such stacks' channels, HSE06 gave a value for 43, and was 0.13 eV off on average (7% of the gap). That missed our marks, but beat predicting no change between like cases. Against 24 measured levels of transition metals placed likewise, HSE06 was 0.18 eV off on average (13% of the gap). That passed our check. Against 9 measured levels in insulators, which are less surely assigned, HSE06 gave a value for 7, and was 0.54 eV off on average (8% of the insulator's calculated gap), mostly too low. That missed our marks, but beat predicting no change between like cases. Against 36 measured valence offsets at insulators, HSE06 was 0.73 eV off on average (36% of their size), mostly too low. That missed our marks, but beat predicting no change between like cases. HSE06's isotropic hyperfine couplings were a median of 22% from 9 measured ones. That missed our marks, but beat predicting no change between like cases. This stack's HSE06 barrier for holes from amorphous InGaZnO₄ into amorphous Al₂O₃, as a mean over its interfaces, is 1.21 eV (127%) under one laboratory's measurement, and has the opposite sign, so which side's band edge is the higher is probably wrong here. A 4×4 k-mesh moved r²SCAN's formation energies of seven defects by up to 0.03 eV (about 1%) in a stack on Si that is 12 Å wide, and a Si vacancy's by 0.18 eV (about 5%) in one of 11 Å. The search for forms had one round unless the method says two, and it can miss a lower one, above all in a glass. After one round, a harder search put some charge over 0.1 eV lower in r²SCAN in 18 of 70 random defects, by 0.55 eV on average (19% of those formation energies) and up to 1.3. After two, a third round did so in 8 of 50 others, by 0.47 eV on average (23% of those formation energies) and up to 1.0. A state with fewer than two unpaired electrons had our DFT code's light search for lower electronic states, and its standard one lowered none of 180 such states. In 139 defects, VASP's r²SCAN levels on the same structures differed by 0.02 eV on average (0.8% of the first layer's HSE06 gap). In 73 cases drawn at random, a wider search from another seed found a passivated form over 0.1 eV lower in r²SCAN for 21, by up to 3.44 eV (74% of its binding energy). In 69 cases, VASP's r²SCAN binding energy on the same structures differed by 0.03 eV on average (0.5%).", "notes": ["The lone interstitial: In HSE06's charge −1 it brings the new bonds Ga6–O258, In21–O75, In23–O237, In30–O237, In33–F271, In36–F271, Zn41–O237, Zn54–O75, Zn56–O224, Zn56–F271 and O82–Al176. Charge +1 is lower in part of the gap, with holes in a new bond between two of the stack's anions beside the F. At the valence edge only the ion is used, since such a glass can trap holes in that way by itself. In HSE06's charge −1 the stack has rebonded well beyond the defect, and an atom over 5 Å away has moved by over 1 Å. Its energy and levels include that rearrangement.", "In HSE06 the valence band of amorphous Al₂O₃ reaches into the gap of amorphous InGaZnO₄, to 0.06 eV, so a level or a Fermi level under that lies in that band.", "Bare: In HSE06 these atoms have left their sites in the clean stack, by up to 1.8 Å: in charge +1, Zn60 and O242; in charge 0, Zn60, O140 and O242. The energies and levels of such a charge include that rearrangement.", "Bare: No vacancy was annealed. An ionic glass can close up around an ionised one, so charge +2 may reach lower forms, which would raise its levels. In two bulk cells of amorphous IGZO, anneals gained 0.5 to 0.9 eV, though much of that may have been the glass's own ageing.", "Bare: A level within about 1 eV of an edge of amorphous InGaZnO₄ may be that of a carrier which the glass traps by itself, beside the defect.", "Bare: At a level outside the gap of amorphous InGaZnO₄, one of the two charges would in time give its carrier to those bands. It stays at the defect here, since this thin cell's gap is wider or its own atoms hold it.", "With the passivant: Other charges were tried only in r²SCAN, which gave none that HSE06 took up. This cell can't show a shallow level.", "Bare: In HSE06's charge +1 and 0 the atoms that have moved or rebonded reach nearly or right across the cell, so that form may need its own periodic images. "], "conventions": "Edges, levels and orbitals count from each functional's own valence edge of amorphous InGaZnO₄, where that layer comes nearest to the bare defect, though a lone interstitial inside that layer counts from the edge at its own place. A built-in field makes that edge vary with depth, which moves any energy that changes the charge. A binding energy is what it takes to remove the passivant, and a reaction energy is negative where passivation gives energy off. An energy at an edge or at mid-gap has the Fermi level there in amorphous InGaZnO₄, and each defect in its lowest held charge. Atoms keep their numbers in the clean stack, added ones follow those, and z runs across the layers. Each near atom is at its periodic image nearest the defect, so a bond may cross the cell's edge. An IAO charge is an atom's charge in our DFT code's intrinsic atomic orbitals.", "band_edges_eV": {"HSE06": {"amorphous InGaZnO₄": {"valence": 0.0, "conduction": 2.62}, "amorphous Al₂O₃": {"valence": 0.06, "conduction": 5.5}}, "HISS": {"amorphous InGaZnO₄": {"valence": 0.0, "conduction": 3.55}, "amorphous Al₂O₃": {"valence": -0.01, "conduction": 6.5}}, "TASK": {"amorphous InGaZnO₄": {"valence": 0.0, "conduction": 2.47}, "amorphous Al₂O₃": {"valence": -0.05, "conduction": 6.07}}, "r²SCAN": {"amorphous InGaZnO₄": {"valence": 0.0, "conduction": 1.51}, "amorphous Al₂O₃": {"valence": 0.03, "conduction": 4.4}}}, "binding_energy_eV": {"against a free F atom": {"with both in charge +1": {"HSE06": 5.09, "HISS": 5.16, "r²SCAN": 5.47}, "at the valence edge": {"HSE06": 2.33, "HISS": 1.98, "r²SCAN": 3.51}, "at mid-gap": {"HSE06": 3.64, "HISS": 3.76, "r²SCAN": 4.26}, "at the conduction edge": {"HSE06": 4.72, "HISS": 4.45, "r²SCAN": 5.02}}, "against interstitial F, as found at one place 6.3 Å into the amorphous InGaZnO₄": {"at the valence edge, with that as the fluoride ion": {"HSE06": 1.46, "r²SCAN": 1.31}, "at mid-gap, with that as the fluoride ion": {"HSE06": 1.46, "r²SCAN": 1.31}, "at the conduction edge, with that as the fluoride ion": {"HSE06": 1.22, "r²SCAN": 1.31}, "at mid-gap, with that in its lowest charge, which in HSE06 is +1": {"HSE06": 1.33, "r²SCAN": 1.31}}}, "reaction_energy_at_mid-gap_eV": {"exchanging atoms with F₂ molecules": {"HSE06": -2.87, "HISS": -3.11, "r²SCAN": -3.41}, "from HF, giving off 1/2 H₂": {"HSE06": 0.04, "HISS": -0.07, "r²SCAN": -0.59}}, "effect on the gap of amorphous InGaZnO₄": {"bare, it has a deep level in the gap; with the passivant, it has the charge +1 across the gap, as a fixed charge or an ionised donor": ["HSE06", "HISS"], "bare, it has the charge +2 across the gap, as a fixed charge or an ionised donor; with the passivant, it has the charge +1 across the gap, as a fixed charge or an ionised donor": ["r²SCAN"]}, "lowest_held_charges_as_the_Fermi_level_rises_through_that_gap": {"bare": {"HSE06": ["+2", "0"], "HISS": ["+2", "0"], "TASK": ["+2", "0"], "r²SCAN": ["+2"]}, "passivated": {"HSE06": ["+1"], "HISS": ["+1"], "r²SCAN": ["+1"]}}, "charge_transition_levels_eV": {"bare": {"+2/+1, which are never the lowest together in HSE06": {"HSE06": 2.76, "HISS": 3.18, "TASK": 2.42, "r²SCAN": 1.97}, "+2/0": {"HSE06": 2.5, "HISS": 3.01, "TASK": 1.94, "r²SCAN": 1.68}, "+1/0, which are never the lowest together in HSE06": {"HSE06": 2.25, "HISS": 2.84, "TASK": 1.45, "r²SCAN": 1.4}}, "passivated": "No deep level was found."}, "agreement_of_the_functionals": {"spread_of_the_binding_energy_at_mid-gap": "0.62 eV, or 17% of HSE06's binding energy", "all_give_the_reaction_with_the_elements_one_sign": true, "all_give_one_effect_on_the_gap": false}, "bare_at_mid-gap_in_HSE06": [{"charge": "+2", "net_spin_moment_mu_B": 0, "atoms": [{"atom": "Ga17", "bonds_angstrom": {"O64": 1.779, "O243": 1.811, "O131": 1.928, "O238": 1.953}, "bond_angles_degrees": [84.6, 87.3, 93.9, 101.5, 118.8, 146.9], "iao_charge": 1.05, "iao_charge_in_the_clean_stack": 1.06}, {"atom": "Ga13", "bonds_angstrom": {"O245": 1.827, "O85": 1.838, "O258": 1.842, "O129": 1.883}, "bond_angles_degrees": [100.9, 101.6, 105.8, 105.8, 111.5, 129.0], "iao_charge": 1.06, "iao_charge_in_the_clean_stack": 1.02}, {"atom": "Zn60", "bonds_angstrom": {"O140": 1.905, "O263": 2.028, "O129": 2.089, "O68": 2.099}, "bond_angles_degrees": [78.6, 92.8, 93.8, 109.6, 132.4, 154.8], "iao_charge": 1.5, "iao_charge_in_the_clean_stack": 1.52}, {"atom": "In23", "bonds_angstrom": {"O140": 2.044, "O258": 2.05, "O127": 2.123, "O227": 2.171, "O232": 2.258}, "iao_charge": 1.2, "iao_charge_in_the_clean_stack": 1.16}, {"atom": "Zn57", "bonds_angstrom": {"O242": 1.974, "O127": 2.069, "O100": 2.091, "O232": 2.103, "O247": 2.141}, "iao_charge": 1.53, "iao_charge_in_the_clean_stack": 1.54}, {"atom": "O140", "bonds_angstrom": {"Zn60": 1.905, "In23": 2.044, "In30": 2.149}, "bond_angles_degrees": [118.1, 118.8, 119.8], "iao_charge": -1.0, "iao_charge_in_the_clean_stack": -1.05}], "distances_across_the_defect_angstrom": {"Ga13–Zn60": 3.01, "Zn60–In23": 3.39, "Ga13–In23": 3.41, "Ga17–In23": 3.75, "Ga17–Ga13": 3.79, "Ga17–Zn60": 4.44}, "new_bonds_angstrom": {"Zn57–O247": 2.14}, "broken_bonds_angstrom": {"Zn57–O140": 2.82}, "largest_move_of_a_host_atom_angstrom": {"within 5 Å": 1.26, "beyond": 0.19}, "included_correction_for_periodic_images_eV": 0.26}], "passivated_in_HSE06": [{"charge": "+1", "net_spin_moment_mu_B": 0, "atoms": [{"atom": "F271", "bonds_angstrom": {"Ga17": 2.036, "Zn60": 2.187, "In23": 2.317}, "bond_angles_degrees": [93.5, 113.9, 151.4], "iao_charge": -0.56}], "new_bonds_angstrom": {"Ga17–F271": 2.04, "In23–F271": 2.32, "Zn60–F271": 2.19}, "largest_move_of_a_host_atom_angstrom": {"within 5 Å": 0.31, "beyond": 0.12}, "included_correction_for_periodic_images_eV": 0.06, "near_atoms_angstrom": {"F271": [0.0, 0.0, 0.0], "Ga17": [1.76, 0.27, -0.99], "Zn60": [-1.52, -1.29, 0.89], "In23": [-1.39, 1.85, -0.03], "Ga13": [0.27, 0.56, 2.46], "O238": [0.49, 0.53, -2.48], "O258": [-0.09, 2.11, 1.52], "O140": [-2.6, 0.37, 0.86], "O64": [2.46, -1.27, -0.38], "O263": [-0.02, -2.73, 0.99], "O243": [2.03, 2.07, -0.81], "O245": [1.92, -0.25, 2.36], "O129": [-0.81, -0.96, 2.8], "O126": [-1.24, -1.81, -2.23], "Ga16": [-1.28, -0.13, -2.91], "O232": [-2.44, 0.87, -1.92], "In29": [2.22, -2.32, 1.35]}}], "higher_forms_with_the_passivant": {"charge +1": {"r²SCAN": [{"eV_higher": 0.25, "net_spin_moment_mu_B": 0, "new_bonds_angstrom": {"Ga13–O78": 1.89, "Ga13–O140": 2.07, "Ga17–F271": 1.98, "Ga18–O193": 1.93, "In23–F271": 2.27, "Zn44–O104": 2.12, "Zn57–O247": 2.14, "Zn60–F271": 2.14}, "broken_bonds_angstrom": {"Ga13–O245": 3.15, "Ga18–O78": 3.02, "Zn57–O140": 3.07}}]}}, "charges_tried_and_not_held_with_the_passivant": {"r²SCAN": {"0": "an electron lay in the stack's own empty states, wholly or in part"}}, "run_times": ["r²SCAN relaxation in our DFT code, 50 runs (269 to 271 atoms): 71 to 587 s each on 16 vCPUs (AMD EPYC, Intel Xeon).", "search of the defect's forms with the learned potential PET-MAD, 7 runs (269 to 271 atoms): 134 to 718 s each on 16 vCPUs (AMD EPYC, Intel Xeon).", "r²SCAN single point with a search for lower states in our DFT code, 10 runs (269 to 271 atoms): 122 to 278 s each on 16 vCPUs (AMD EPYC).", "r²SCAN rough single points on the proposed forms in our DFT code, 17 runs (269 to 271 atoms): 36 to 275 s each on 16 vCPUs (AMD EPYC, Intel Xeon).", "relaxations with a learned potential, and not DFT, 11 runs (269 to 271 atoms): 6 to 19 s each on one shared H100.", "HSE06 relaxation in our DFT code, 5 runs (269 to 271 atoms): 16 to 38 s each on one H200.", "HSE06 single point with a search for lower states in our DFT code, 7 runs (269 to 271 atoms): 34 to 42 s each on one H200.", "HSE06 relaxation in our DFT code, 2 runs (269 to 271 atoms): 433 to 524 s each on 16 vCPUs (AMD EPYC).", "HISS single point with a search for lower states in our DFT code, 2 runs (269 atoms): 55 to 64 s each on one H200.", "HISS single point with a search for lower states in our DFT code, 2 runs (269 to 270 atoms): 63 to 76 s each on one H100.", "TASK single point with a search for lower states in our DFT code, 4 runs (269 to 270 atoms): 128 to 292 s each on 16 vCPUs (AMD EPYC).", "HSE06 relaxation in our DFT code, 4 runs (270 to 271 atoms): 16 to 40 s each on one H100.", "HSE06 single point with a search for lower states in our DFT code (270 atoms): 859 s on 32 vCPUs (Intel Xeon).", "HISS single point with a search for lower states in our DFT code (270 atoms): 1,724 s on 32 vCPUs (AMD EPYC 9755)."]}